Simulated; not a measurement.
{"what": "The least recoil energy that knocks Cl off a surface, as in sputtering and in the ion step of plasma atomic layer etching", "surface": "bare Mo(100), then modified (added Cl: 12 in the cell, or 15.2 per nm²)", "kick": "It's given to the Cl atom, along the outward normal.", "series": "Other records change the material, its ending, the modifier, its coverage, the kicked atoms or the angle.", "method": "Born–Oppenheimer molecular dynamics in plane-wave PAW DFT, with r²SCAN in VASP, a cutoff of 400 eV and no dipole correction. It has a shifted 2×2 mesh, Gaussian smearing of 0.2 eV, whose free energy it follows, and the PAW files Cl and Mo.", "search": "The kicked atoms are given one common velocity, and the rest start still, at 0 K. Velocity Verlet moves them on VASP's forces, with no thermostat and a time step that keeps each move under about 0.1 Å. As bonds stretch, the electrons are solved again from spin-polarised starts, and a lower state is taken. A trial near the threshold then goes back to about where that state became the lower. The energy that it still gains is added to the outward motion of the kicked atoms and their ligands. A trial ends once the leading atom has turned back, or has come clear, with whatever it carries, by 2.5 Å more than the covalent radii's sum and at least 4 Å, or by 0.8 Å less once it's over the whole slab and pulled by under 0.2 eV/Å. One that does neither in 1.6 ps or 700 steps, or that nears the slab's next image, counts as not leaving. One that is clear counts as leaving if it has energy to spare. That is its kinetic energy along the normal, less the binding that remains and the numerical drift of the total energy, of which a hot molecule, or one with atoms that weren't kicked, is charged only its rise's share. The binding comes from the slab and the fragment calculated apart, each neutral and as it stands. Kicks are tried until one that takes it off and one that doesn't lie within 6%. That assumes that a stronger kick never does less, which can fail where the atom runs into others or can take them with it. Where that seemed likely, a weaker kick was tried too.", "limits": "This is one site and one direction, and counts only the first flight. What leaves is taken to be neutral, and the electrons stay in their lowest state that was found. Their total spin is free to change, which a real flight may be too quick for, and would then cost more. There are no vibrations, which would spread the threshold, and no spin–orbit coupling, which would lower it for a heavy open-shell atom. It isn't the ion energy at which sputtering begins, since an ion passes on only part of its energy, and that has to be turned outwards.", "check_against_measurements": "Three thresholds in r²SCAN were checked against electron-beam damage. A threshold's largest part is the energy to free an atom, which was checked by 24 elements' cohesive energies, without zero-point or spin–orbit terms. In r²SCAN those are a mean of 0.36 eV (6%) off, and the differences between elements 0.51 eV (25%), of which 94% have the right sign. The three thresholds meet the marks that were set beforehand, but those differences miss theirs, of 20%, so a comparison between elemental solids is rough. Its bonds to other elements weren't checked.", "slab": "Mo₅₆Cl₁₂, over 79 Å². The slab was cut from the bulk crystal, with 7 atomic layers. The lowest 2 are held at the bulk's places. The modified layer is the lowest, in r²SCAN+rVV10 in our DFT code, of those that learned potentials proposed after 16,538 trial structures. A plasma leaves a layer that is less ordered, and often thicker. Its lattice is r²SCAN+rVV10's, from our DFT code. Its free atoms were relaxed in r²SCAN in VASP, to a largest force of 0.04 eV/Å.", "threshold_in_r²SCAN": {"no_threshold": "Every kick down to 2.722 eV took the Cl off, the weaker ones as MoCl₄. The three under that, down to 2.139 eV, were stopped as the Cl swung back, though that whole molecule was still rising, with 0.3 eV or more, so it would probably have left too. No weaker kick was tried."}, "the_kicked_atoms": {"about": "In r²SCAN, before the kick. Bonds are judged by distance, up to 1.25 times the covalent radii's sum, but none is counted between a compound's cations, and only one for an H on a non-metal. Bader's charges scatter by about 0.1 e between like atoms.", "kicked_mass_Da": 35.5, "depth_of_the_Cl_under_the_highest_atom_Å": 0.0, "bonds_to_the_rest_Å": {"Cl–Mo": [2.27]}, "Bader_charges_e": {"the_kicked_Cl": -0.44, "mean_of_the_atoms_that_hold_it": {"Mo": 1.66}}, "the_slab's_moment_μB": 2.23}, "frozen_removal_energy": {"about": "The energy to take the kicked atoms far away with every atom frozen, theirs and the slab's, as single points on the r²SCAN structure. The slab and the free atoms are each neutral, and each the lowest that a few starting spins led to. The other methods start from r²SCAN's electronic states, and only rVV10 has long-range dispersion. Nothing relaxes, so it's more than a desorption energy.", "eV": {"r²SCAN": 3.85, "r²SCAN+rVV10": 3.93, "PBEsol": 4.23, "RPBE": 3.63}, "the_methods": "agree that it costs energy", "spread_eV": 0.59, "spread_%_of_r²SCAN's": 15.4, "moments_in_r²SCAN_μB": {"free Cl": 1, "the slab that is left": 2.95}, "note": "The slab that is left has 2.9 μB in PBEsol and 2.9 μB in RPBE."}, "trials_in_r²SCAN": [{"kick_eV": 2.139, "after_fs": 77, "steps_calculated": 21, "highest_rise_Å": 1.05, "drift_of_the_total_energy_%_of_the_kick": -0.4}, {"kick_eV": 2.512, "after_fs": 78, "steps_calculated": 22, "highest_rise_Å": 1.22, "drift_of_the_total_energy_%_of_the_kick": 0.1}, {"kick_eV": 2.615, "after_fs": 81, "steps_calculated": 23, "highest_rise_Å": 1.27, "drift_of_the_total_energy_%_of_the_kick": -0.2}, {"kick_eV": 2.722, "outcome": "Cl₄Mo leaves", "after_fs": 376, "steps_calculated": 97, "highest_rise_Å": 2.96, "kinetic_energy_along_the_normal_eV": 0.52, "binding_that_remains_eV": 0.2, "spare_eV": 0.31, "drift_of_the_total_energy_%_of_the_kick": 0.9}, {"kick_eV": 2.95, "outcome": "Cl₄Mo leaves", "after_fs": 324, "steps_calculated": 86, "highest_rise_Å": 2.68, "kinetic_energy_along_the_normal_eV": 0.56, "binding_that_remains_eV": 0.05, "spare_eV": 0.49, "drift_of_the_total_energy_%_of_the_kick": 1.2}, {"kick_eV": 3.654, "outcome": "Cl₄Mo leaves", "after_fs": 271, "steps_calculated": 76, "highest_rise_Å": 2.66, "kinetic_energy_along_the_normal_eV": 0.58, "binding_that_remains_eV": 0.02, "spare_eV": 0.55, "drift_of_the_total_energy_%_of_the_kick": 0.9}, {"kick_eV": 4.067, "outcome": "Cl₄Mo leaves", "after_fs": 199, "steps_calculated": 54, "highest_rise_Å": 2.68, "kinetic_energy_along_the_normal_eV": 0.65, "binding_that_remains_eV": 0.24, "spare_eV": 0.43, "drift_of_the_total_energy_%_of_the_kick": -0.9}, {"kick_eV": 4.291, "outcome": "Cl, with MoCl₃ behind it, leaves", "after_fs": 141, "steps_calculated": 42, "highest_rise_Å": 3.22, "kinetic_energy_along_the_normal_eV": 0.73, "binding_that_remains_eV": 0.57, "spare_eV": 0.16, "drift_of_the_total_energy_%_of_the_kick": 0.1}, {"kick_eV": 4.527, "outcome": "Cl leaves", "after_fs": 102, "steps_calculated": 35, "highest_rise_Å": 2.93, "kinetic_energy_along_the_normal_eV": 0.58, "binding_that_remains_eV": 0.61, "spare_eV": 0.07, "drift_of_the_total_energy_%_of_the_kick": -2.3}, {"kick_eV": 5.686, "outcome": "Cl leaves", "after_fs": 63, "steps_calculated": 30, "highest_rise_Å": 2.63, "kinetic_energy_along_the_normal_eV": 2.03, "binding_that_remains_eV": 0.54, "spare_eV": 1.47, "drift_of_the_total_energy_%_of_the_kick": 0.2}], "the_slowest_flight_that_left": {"about": "In r²SCAN, after the kick of 2.722 eV. The rise, the kinetic energy and the pull are along the normal, for the centre of mass of the kicked atoms with any ligands that hung on them, less any that have broken away. Their moment is that within the PAW spheres, which hold only part of it.", "columns": ["fs", "rise_Å", "kinetic_energy_eV", "the_cell's_potential_energy_eV", "pull_back_eV_per_Å", "moment_μB"], "rows": [[15.35, 0.55, 1.83, 0.85, 2.4, 0.0], [35.48, 1.05, 0.62, 1.76, 2.32, 0.07], [133.21, 1.53, 1.16, 0.97, 2.43, 0.0], [233.67, 2.03, 1.26, 0.6, 1.99, 0.03], [267.17, 2.5, 0.0, 1.74, 2.76, 0.03]], "as_Cl₄Mo_comes_clear": {"angle_from_the_normal_deg": 10, "kinetic_energy_of_its_sideways_motion_eV": 0.02, "kinetic_energy_of_its_rotation_and_vibration_eV": 0.75, "kinetic_energy_of_the_slab_eV": 0.08, "largest_move_of_an_atom_of_the_slab_Å": 0.54}}, "tests_of_the_method": {"The frozen removal energy in r²SCAN on a shifted 4×4 mesh": {"eV": 3.85, "difference_eV": 0.0, "difference_%": -0.1}}, "structure": {"about": "In Å, with atoms counted from 0.", "cell": [[8.893, 0.0, 0.0], [0.0, 8.893, 0.0], [0.0, 0.0, 29.3]], "symbols": ["Mo", "Mo", "Mo", "Mo", "Mo", "Mo", "Mo", "Mo", "Mo", "Mo", "Mo", "Mo", "Mo", "Mo", "Mo", "Mo", "Mo", "Mo", "Mo", "Mo", "Mo", "Mo", "Mo", "Mo", "Mo", "Mo", "Mo", "Mo", "Mo", "Mo", "Mo", "Mo", "Mo", "Mo", "Mo", "Mo", "Mo", "Mo", "Mo", "Mo", "Mo", "Mo", "Mo", "Mo", "Mo", "Mo", "Mo", "Mo", "Mo", "Mo", "Mo", "Cl", "Cl", "Mo", "Mo", "Mo", "Mo", "Cl", "Cl", "Cl", "Cl", "Cl", "Cl", "Mo", "Cl", "Cl", "Cl", "Cl"], "positions": [[0.0, 2.223, 2.0], [2.223, 4.446, 2.0], [0.0, 6.67, 2.0], [2.223, 0.0, 2.0], [4.446, 2.223, 2.0], [6.67, 4.446, 2.0], [4.446, 6.67, 2.0], [6.67, 0.0, 2.0], [0.0, 0.0, 3.572], [2.223, 2.223, 3.572], [0.0, 4.446, 3.572], [2.223, 6.67, 3.572], [4.446, 0.0, 3.572], [6.67, 2.223, 3.572], [4.446, 4.446, 3.572], [6.67, 6.67, 3.572], [-0.003, 6.669, 5.12], [2.219, 0.0, 5.134], [-0.002, 2.225, 5.11], [2.221, 4.454, 5.143], [4.442, 6.678, 5.114], [6.667, -0.003, 5.112], [4.446, 2.224, 5.094], [6.665, 4.448, 5.127], [0.008, 4.443, 6.691], [2.229, 6.663, 6.699], [0.007, -0.018, 6.681], [2.223, 2.219, 6.688], [4.45, 4.448, 6.705], [6.673, 6.658, 6.699], [4.45, -0.016, 6.686], [6.676, 2.222, 6.692], [0.013, 2.238, 8.247], [2.255, 4.428, 8.261], [0.012, 6.633, 8.248], [2.215, 0.033, 8.271], [4.432, 2.239, 8.201], [6.627, 4.457, 8.271], [4.421, 6.667, 8.282], [6.67, -0.023, 8.228], [0.019, -0.016, 9.762], [2.255, 2.212, 9.782], [-0.008, 4.389, 9.805], [2.193, 6.644, 9.828], [4.446, 0.039, 9.786], [6.678, 2.16, 9.739], [4.474, 4.486, 9.841], [6.699, 6.697, 9.834], [2.121, -0.139, 11.436], [4.433, 7.13, 11.429], [6.827, -0.105, 11.454], [4.514, 4.673, 12.392], [3.266, 1.443, 13.13], [-0.334, 2.049, 11.394], [4.485, 2.223, 11.191], [-0.163, 6.822, 11.335], [-0.266, 4.448, 15.651], [2.702, 7.231, 13.313], [0.563, 6.507, 16.026], [-1.143, 5.481, 13.323], [0.015, 0.006, 13.001], [0.546, 3.442, 17.523], [0.79, 3.01, 14.22], [6.811, 4.195, 11.355], [5.73, -0.974, 13.409], [1.519, 5.004, 11.632], [-2.277, 2.294, 13.069], [-2.457, 4.207, 16.119]], "held_atoms": [0, 1, 2, 3, 4, 5, 6, 7, 8, 9, 10, 11, 12, 13, 14, 15], "kicked_atoms": [61], "direction_of_the_kick": [0, 0, 1], "moves_of_over_0.2_Å_by_the_end_of_the_trial_at_2.722_eV": {"Cl 52": [-0.15, 0.13, 0.05], "Mo 56": [-0.08, 0.1, 2.53], "Cl 58": [0.15, -0.28, 0.64], "Cl 61": [-1.48, 1.92, 2.91], "Cl 62": [0.15, -0.21, 4.35], "Cl 66": [0.42, 0.23, 0.24], "Cl 67": [0.12, -0.22, 0.61]}}, "run_times": ["r²SCAN relaxation in VASP, 3 runs (68 atoms): 1,720 to 4,581 s each on 32 vCPUs (AMD EPYC, Intel Xeon).", "single point in VASP (r²SCAN), 12 runs (63 to 68 atoms): 383 to 6,928 s each on 32 vCPUs (AMD EPYC, Intel Xeon).", "single points of a free atom or molecule in VASP, in several spin states (r²SCAN), 6 runs (1 to 5 atoms): 31 to 1,310 s each on 16 vCPUs (AMD EPYC, Intel Xeon).", "a leg of a r²SCAN trajectory in VASP, 25 runs (68 atoms): 3,157 to 11,322 s each on 32 vCPUs (AMD EPYC, Intel Xeon).", "single points in VASP (r²SCAN, r²SCAN+rVV10, PBEsol, RPBE), 2 runs (67 to 68 atoms): 1,319 to 2,361 s each on 32 vCPUs (AMD EPYC).", "single points of a free atom or molecule in VASP, in several spin states (r²SCAN, r²SCAN+rVV10, PBEsol, RPBE) (1 atoms): 41 s on 16 vCPUs (AMD EPYC).", "r²SCAN single point in VASP, with Bader's charges by critic2 (68 atoms): 1,727 s on 32 vCPUs (Intel Xeon)."]}